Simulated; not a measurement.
{"formula": "Cs2CaCuCl6", "space_group": "I4/mmm", "property": "relaxed structure and formation energy", "method": {"name": "r²SCAN+rVV10", "program": "dft"}, "notes": ["A learned potential took the relaxation's first steps, and DFT finished it. No distortion of lower symmetry was looked for, except any that an order of spins or orbitals brings, so the crystal may be unstable against one.", "The hull is built from a list of measured and predicted phases of these elements, in the same method. Most of those were relaxed by a learned potential and then loosely by DFT, which in a few left the potential's cell as it was.", "In our tests the cohesive energies of 22 transition metals missed by 0.4 eV per atom on average, and a compound carries its elements' errors in proportion.", "A label such as Cl1 counts that element's sites, in the structure's order.", "The formation energy is relative to bcc Cs, fcc Ca, fcc Cu and Cl₂ molecules.", "Our list of phases has no other structure of this formula, so none was compared.", "Its gap is called direct or indirect in the zone of the magnetic cell, which is twice as large as the crystal's primitive cell and folds its bands.", "Without a U, the gap in r²SCAN+rVV10 of a compound with moments on an open d shell can be several times too narrow.", "r²SCAN+rVV10 can choose the wrong magnetic order, or give one to a crystal that really has none."], "structure": {"cell": {"a": 7.38, "c": 10.01}, "sites": [["Cs", "4d", 0, 0.5, 0.25], ["Ca", "2a", 0, 0, 0], ["Cu", "2b", 0, 0, 0.5], ["Cl", "4e", 0, 0, 0.2731], ["Cl", "8h", 0.2569, 0.2569, 0]], "relaxed_in": "r²SCAN+rVV10", "before_relaxation": {"source": "a calculated one from the Alexandria database", "space_group": "I4/mmm", "cell": {"a": 7.529, "c": 10.197}, "sites": [["Cs", "4d", 0, 0.5, 0.25], ["Ca", "2a", 0, 0, 0], ["Cu", "2b", 0, 0, 0.5], ["Cl", "4e", 0, 0, 0.2743], ["Cl", "8h", 0.2556, 0.2556, 0]]}}, "values": {"formation_energy_eV_per_atom": -2.048, "energy_above_hull_meV_per_atom": 37, "cohesive_energy_eV_per_atom": 3.63, "band_gap_eV": 0.6, "gap_is_direct": false, "least_direct_gap_eV": 0.63, "density_g_per_cm3": 3.55, "volume_Å3_per_atom": 27.26, "magnetic_order": "antiferromagnetic", "kind_of_order_is_decided_in_this_method": true, "net_moment_μB_per_formula_unit": 0.0, "dimensions_of_bonding": 3, "is_polar": false, "nearest_neighbours_Å": {"Cu–Cl": 2.27, "Ca–Cl": 2.68, "Cs–Cl": 3.62}, "neighbours": {"Cs": "12 Cl (8 at 3.62 and 4 at 3.70 Å) [CsCl₁₂ cuboctahedron]", "Ca": "6 Cl (4 at 2.68 and 2 at 2.73 Å) [CaCl₆ octahedron]", "Cu": "6 Cl (2 at 2.27 and 4 at 2.54 Å) [CuCl₆ octahedron, uneven bonds]", "Cl1": "1 Cu at 2.27 Å, 1 Ca at 2.73 Å and 4 Cs at 3.70 Å", "Cl2": "1 Cu at 2.54 Å, 1 Ca at 2.68 Å and 4 Cs at 3.62 Å"}, "lowest_mixture_of_other_formulas": [{"formula": "CsCaCl3", "space_group": "Pm-3m", "share_of_atoms": 0.5, "formation_energy_eV_per_atom": -2.691, "structure_is_from": "the Materials Project"}, {"formula": "CsCuCl3", "space_group": "P6_122", "share_of_atoms": 0.5, "formation_energy_eV_per_atom": -1.479, "structure_is_from": "the Materials Project"}], "energy_above_that_mixture_meV_per_atom": 37}, "notes_on_the_results": {"notes": ["Through its 6 Cl, Ca shares corners with 6 Cu. Through its 6 Cl, Cu shares corners with 6 Ca. That count leaves out Cs."], "on_the_method": {"known_error": "On compounds with a large volume per atom in our tests, it missed measured formation enthalpies by 0.06 eV per atom and volumes by 1.7% on average. Its competing phases and elements may have used any of our builds. Put on one zero, their energies agreed within 0.13 meV per atom in nine of ten, but about one magnetic run in fifty ended in another state."}}, "run_times": {"relaxation_and_ground_state": ["The learned potential PET-MAD, first guess at the structure, which DFT may not use (10 atoms): 11 s on 4 vCPUs (AMD EPYC).", "r²SCAN+rVV10 single point, 6 runs: from 8 s (10 atoms, 75 k-points, light settings) to 29 s (20 atoms, 32 k-points, spin-polarised, light settings) on 4 vCPUs (Intel Xeon), summing to 98 s.", "r²SCAN+rVV10 single point, 4 runs (spin-polarised): from 12 s (20 atoms, 32 k-points, light settings) to 46 s (20 atoms, 108 k-points) on 16 vCPUs (Intel Xeon), summing to 94 s.", "r²SCAN+rVV10 relaxation (10 atoms, 75 k-points, spin-polarised, 6 steps): 13 s on 16 vCPUs (Intel Xeon).", "r²SCAN+rVV10 single point with band energies, 2 runs (20 atoms, 108 k-points, spin-polarised): 28 s (bands at 35 k-points) and 70 s (bands at 88 k-points) on 16 vCPUs.", "Together these used 62 vCPU-minutes."]}}